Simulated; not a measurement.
{"formula": "C14H14Cl2Zr", "space_group": "C2/c", "property": "band gap", "method": {"name": "HSE06, without phonons or spin–orbit coupling, but for the values that name the coupling", "program": "dft", "known_error": ""}, "notes": ["HSE06's band edges were sought on its k-mesh, at points where the ground state's bands lie at or near their edges, and where its own levels pointed to a narrower gap. So a place that symmetry doesn't fix is usually taken from those bands, and is only rough.", "Coordinates of k are in the reciprocal axes of the conventional cell."], "values": {"band_gap_eV": 3.28, "gap_type": "indirect", "valence_top_at": "Γ", "conduction_bottom_at": "near k = (0.13, 0.47, −0.04)", "least_direct_gap_eV": 3.32, "least_direct_gap_at": "Γ", "band_gap_with_spin_orbit_eV": 3.28}, "structure": {"cell": {"a": 14.402, "b": 6.576, "c": 14.064, "beta": 103.25}, "sites": [["Zr", "4e", 0, 0.2176, 0.25], ["C", "8f", 0.039, 0.4626, 0.3879], ["C", "8f", 0.0674, 0.272, 0.4311], ["C", "8f", 0.1004, 0.4888, 0.8252], ["C", "8f", 0.1452, 0.1989, 0.3947], ["C", "8f", 0.1645, 0.3485, 0.3281], ["C", "8f", 0.194, 0.0069, 0.4205], ["C", "8f", 0.2244, 0.4554, 0.1028], ["H", "8f", 0.0181, 0.4428, 0.599], ["H", "8f", 0.0354, 0.1917, 0.4824], ["H", "8f", 0.0978, 0.3511, 0.7827], ["H", "8f", 0.1594, 0.099, 0.9608], ["H", "8f", 0.1885, 0.4397, 0.6419], ["H", "8f", 0.1916, 0.3083, 0.0842], ["H", "8f", 0.219, 0.3384, 0.2869], ["Cl", "8f", 0.0901, 0.0267, 0.6743]], "relaxed_in": "r²SCAN+rVV10", "starting_structure": "a measured one from the Crystallography Open Database"}, "ground_state": {"method": "r²SCAN+rVV10", "program": "dft", "energy_above_hull_meV_per_atom": 157, "band_gap_eV": 2.56, "magnetic_order": "none"}, "notes_on_the_results": {"notes": ["Spin–orbit coupling doesn't change the gap in r²SCAN on this structure, and so is taken not to change HSE06's."]}, "run_times": {"this_property": ["HSE06 single point with band energies (62 atoms, 16 k-points, bands at 6 k-points): 36 s on 32 vCPUs (AMD EPYC).", "r²SCAN single point, 2 runs (62 atoms): 9 s (16 k-points) and 16 s (72 k-points) on 16 vCPUs (Intel Xeon).", "r²SCAN single point with band energies, 2 runs (62 atoms, 16 k-points): 11 s (bands at 41 k-points) and 16 s (bands at 52 k-points) on 16 vCPUs (AMD EPYC).", "r²SCAN+SOC single point with band energies (62 atoms, 16 k-points, with a search for the band edges over many further k-points): 39 s on 16 vCPUs (Intel Xeon).", "Together these used 43 vCPU-minutes.", "Of these, the runs added for a study of the band edges with spin–orbit coupling (methods run: r²SCAN, r²SCAN+SOC) used 24 vCPU-minutes.", "A calculation may also rest on runs that weren't added for it."]}}